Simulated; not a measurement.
{"formula": "ZrTiFe4", "space_group": "F-43m", "property": "band gap", "method": {"name": "HSE06, without phonons or spin–orbit coupling", "program": "dft", "known_error": "In our tests HSE06 closed several narrow gaps, of up to 0.3 eV, and an optical one of 0.75 eV. A zero can also be false where the real crystal has a lower symmetry."}, "notes": ["The remaining notes are on the crystal's structure and ground state.", "r²SCAN can give a metal moments that are too large, or that the real one lacks, and can choose the wrong order."], "caution": "The crystal's structure or ground state is in some doubt; see the notes after the results.", "structure": {"cell": {"a": 6.97}, "sites": [["Zr", "4a", 0, 0, 0], ["Ti", "4c", 0.25, 0.25, 0.25], ["Fe", "16e", 0.6247, 0.6247, 0.6247]], "relaxed_in": "r²SCAN", "starting_structure": "a calculated one from the Alexandria database"}, "values": {"band_gap_eV": 0.0}, "ground_state": {"method": "r²SCAN", "program": "dft", "energy_above_hull_meV_per_atom": 0, "band_gap_eV": 0.0, "magnetic_order": "ferrimagnetic"}, "notes_on_the_results": {"notes": ["Neither spin has a gap at the Fermi level in HSE06.", "The remaining notes are on the crystal's structure and ground state.", "Learned potentials relaxed some other structures of this formula and put them higher, and DFT didn't calculate them, so one may still be lower."]}, "run_times": {"this_property": ["HSE06 single point with band energies (6 atoms, 6×6×6 k-mesh, bands at 8 k-points, spin-polarised): 3.1 min on 16 vCPUs (AMD EPYC).", "HSE06 single point (6 atoms, 6×6×6 k-mesh, spin-polarised): 45 s on 16 vCPUs (AMD EPYC).", "Together these used 61 vCPU-minutes."]}}